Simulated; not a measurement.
{"formula": "ZnGeP2", "space_group": "I-42d", "property": "the electronic and static permittivities, Born charges and optical vibrations at Γ", "method": {"name": "the dielectric response, starting from the crystal as relaxed in HSE06", "program": "our DFT code", "run_in": "HSE06", "as_run": ["Our DFT code calculated the response to a field and the vibrations at Γ by perturbation theory in HSE06, for the relaxed crystal. The force constants come from a coarser k-mesh than usual, and are corrected by the change that r²SCAN shows between the two."], "by_quantity": ["birefringence: HSE06, of the electrons alone, at long wavelengths; in size", "refractive index: HSE06, of the electrons alone, at long wavelengths"], "in_general": "Perturbation theory gives the electronic permittivity and, except in most magnets, the Born charges. Where it can't take the ground state's functional, another stands in. Harmonic vibrations give the ions' part. Against measurements, r²SCAN's electronic permittivity was typically 5% off (HSE06's 2%), at worst 31% high or 66% low, and the top frequency 3%. Across 120 crystals, r²SCAN's static permittivity was typically 4% off below 20, and 21% above. Our DFT code gives the electrons' response and force constants. A repeat uses VASP. Our own scripts take slopes where runs give only forces or Berry phases, impose symmetry and sum rules, find the modes, and apply Gonze and Lee's formulas."}, "notes": ["Our DFT code calculated the response to a field and the vibrations at Γ by perturbation theory in HSE06, for the relaxed crystal. The force constants come from a coarser k-mesh than usual, and are corrected by the change that r²SCAN shows between the two."], "structure": {"cell": {"a": 5.475, "c": 10.736}, "sites": [["Zn", "4a", 0, 0, 0], ["Ge", "4b", 0, 0, 0.5], ["P", "8d", 0.2574, 0.25, 0.125]], "relaxed_in": "HSE06", "starting_structure": "a measured one from the Crystallography Open Database"}, "values": {"electronic_permittivity": 9.63, "static_permittivity": 11.4, "refractive_index": 3.104, "birefringence": 0.034, "lowest_optical_vibration_at_Γ_in_cm⁻¹": 100, "highest_vibration_at_Γ_without_the_longitudinal_shift_in_cm⁻¹": 402, "highest_vibration_at_Γ_with_the_longitudinal_shift_in_cm⁻¹": 411}, "notes_on_the_results": {"notes": ["Electronic permittivity ε∞, with the ions held: 9.56 in the plane of a and b and 9.78 along c, with a mean of 9.63. Well below the gap and above the vibrations, the mean gives a refractive index of 3.104, and the birefringence is 0.034, with the higher index for a field along c.", "Born charges in e, as means over directions: Zn +1.71, Ge +2.13, P −1.92.", "Static permittivity, with the ions free and the cell held: 11.3 in the plane of a and b and 11.5 along c, with a mean of 11.4. Of the 1.73 that the ions add to the mean, 0.46 comes from the vibration at 338 cm⁻¹ (kinetic energy 76% P and 18% Zn), 0.45 from that at 368 cm⁻¹ (71% P and 25% Ge) and 0.34 from that at 387 cm⁻¹ (75% P and 25% Ge). The lowest vibration that adds 0.1 or more is at 205 cm⁻¹ (51% Zn and 44% Ge), and adds 0.10. The polar vibrations' mean frequency, weighted by what each adds and taken over inverse squares, is 336 cm⁻¹. That leaves out those under 205 cm⁻¹, which together add only 0.02.", "Optical vibrations at Γ, without the longitudinal shift, in cm⁻¹: 100* (×2), 123*, 124, 145* (×2), 205* (×2), 247, 320, 325* (×2), 328, 338*, 367, 368* (×2), 387* (×2), 389, 402*. Those marked * are infrared-active. The lowest one's kinetic energy is 64% Zn, 20% P and 17% Ge, and the highest one's 81% P and 19% Ge. With the field that a long polar wave brings, the highest frequency in any direction is 411 cm⁻¹."]}, "run_times": {"this_calculation": ["Our DFT code, HSE06 DFPT Γ-point phonons with their ground state (8 atoms, 75 k-points): 19 min on 16 vCPUs (Intel Xeon).", "Our DFT code, r²SCAN DFPT Γ-point phonons with their ground state, 2 runs (8 atoms): 46 s (75 k-points) and 3.2 min (5×5×5 k-mesh) on 16 vCPUs.", "Our DFT code, HSE06 single point (8 atoms, 32 k-points): 18 s on 16 vCPUs (Intel Xeon).", "Our DFT code, HSE06 DFPT permittivity and Born charges with their ground state (8 atoms, 32 k-points): 3.6 min on 16 vCPUs (Intel Xeon).", "Our DFT code, HSE06 DFPT permittivity and Born charges with their ground state (8 atoms, 5×5×5 k-mesh, 6×6×6 k-mesh for the field's response in a reduced basis, 3×3×3 k-mesh for the exact exchange in that response): 6.4 min on 32 vCPUs (AMD EPYC).", "Our DFT code, r²SCAN DFPT permittivity and Born charges with their ground state (8 atoms, 32 k-points): 72 s on 4 vCPUs (Intel Xeon).", "Our DFT code, r²SCAN DFPT permittivity and Born charges with their ground state (8 atoms, 5×5×5 k-mesh, 6×6×6 k-mesh for the field's response in a reduced basis): 48 s on 16 vCPUs (AMD EPYC).", "Together these used 11 vCPU-hours."]}}